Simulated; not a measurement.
{"formula": "Ho5Ir3", "space_group": "P4/ncc", "property": "orbital make-up of the electronic states", "method": {"name": "r²SCAN, with Löwdin's projections of the states", "program": "our DFT code", "known_error": "In our tests on 61 crystals, our DFT code and VASP agreed within 0.05 eV on a centre and 1 point on a share nine times in ten, but another choice of orbitals often changes a share by 10 to 60% of itself, and typically moves a centre by 0.1 eV, or by 0.3 for an early metal's d and 0.7 for a metal's p."}, "notes": ["Our DFT code projects the states on free atoms' orbitals, made orthogonal by Löwdin's method, and our own script averages over energy, so counts and shares are approximate.", "A shell's centre is the mean energy of the middle 80% of its filled states, over all its element's atoms, and its marks are the means around their 10% and 90% points. Its count includes its share of the bonds, so a formally empty shell has one too.", "Energies are from the Fermi level, and states are counted down to −12 eV, or −17 for Ho 5d. A shell may have gaps between its marks, so its centre is a mean and needn't be a level. Weight in a distant band can pull a mark far out, and the centre too.", "Densities of states are of both spins, and are converged to about 5%, except beside narrow peaks and in dips. Those at the Fermi level are averaged over about 0.1 eV, so beside a steep edge they take in its tail.", "The rest of the states lies in shells that aren't named, such as most elements' outer s, or in no orbital, as between the atoms. Most metals' empty p shells aren't projected on, so their neighbours' counts and shares take in part of that weight.", "The d shell of Ho is wide enough to take in part of the neighbours' states, so its weight in the filled states and at the Fermi level can be too high.", "These states are calculated without spin–orbit coupling, which would split Ir 5d.", "The remaining notes are on the crystal's structure and ground state.", "Ho is calculated as trivalent, with its 4f electrons held in the core, so their moment and levels are left out. Its PAW file is pslibrary's, regenerated with an added f projector that was set by agreement with VASP.", "The ground state's values with spin–orbit coupling are our DFT code's without it, plus the changes that VASP finds in r²SCAN, since our DFT code can't add it with our PAW files that hold 4f electrons in the core."], "caution": "The crystal's structure or ground state is in some doubt; see the notes after the results.", "structure": {"origin_choice": 2, "cell": {"a": 10.757, "c": 6.321}, "sites": [["Ho", "4b", 0.75, 0.25, 0], ["Ho", "16g", 0.0418, 0.1617, 0.1167], ["Ir", "4c", 0.25, 0.25, 0.3699], ["Ir", "8f", 0.0966, 0.9034, 0.25]], "relaxed_in": "r²SCAN", "starting_structure": "a calculated one from the Materials Project"}, "values": {"filled_shells": {"Ho 5d": {"electrons_per_atom": 2.0, "centre_eV": -2.6, "lower_mark_eV": -4.2, "upper_mark_eV": -0.5}, "Ir 5d": {"electrons_per_atom": 8.1, "centre_eV": -2.77, "lower_mark_eV": -3.7, "upper_mark_eV": -1.9}}, "states_at_the_fermi_level_per_eV_per_atom": 0.58, "mean_states_per_eV_per_atom_in_ranges_from_the_fermi_level": {"−1.5 to 0 eV": 0.45, "−0.3 to 0 eV": 0.46, "0 to 0.3 eV": 0.81, "0 to 1.5 eV": 0.81}, "shares_at_the_fermi_level_percent": {"Ho 5d": 68, "Ir 5d": 12, "the rest": 20}, "states_at_the_fermi_level_per_eV_per_atom_of_its_element": {"Ho 5d": 0.63, "Ir 5d": 0.18}}, "ground_state": {"method": "r²SCAN", "program": "our DFT code", "energy_above_hull_meV_per_atom": 0, "magnetic_order_without_4f_moments": "none"}, "notes_on_the_results": {"notes": ["Within 1.5 eV of the Fermi level the density of states, per eV and atom and averaged over about 0.1 eV, is highest (0.96) at +1.20 eV. Within 1.5 eV of the Fermi level it is lowest (0.37) at −1.15 eV.", "The remaining notes are on the crystal's structure and ground state.", "Learned potentials relaxed some other structures of this formula and put them higher, and DFT didn't calculate them, so one may still be lower."]}, "run_times": {"this_property": ["Our DFT code, r²SCAN single point with density of states (32 atoms, 96 k-points, 396-point k-mesh for the density of states): 4.2 min on 16 vCPUs (AMD EPYC)."]}}